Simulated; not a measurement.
{"material": "amorphous SiO₂/largely crystalline HfO₂ with an oxide layer of 75% Yb and 25% Ti", "family": "dipole layers between amorphous silica and largely crystalline hafnia", "design": {"dopant": "Ti", "codopant": "Yb", "share": 75}, "added_cations_1e14_per_cm2": {"Ti": 1.81, "Yb": 5.44}, "method": "Learned potentials made this structure. NEP89 quenched the two films, and PET-MAD relaxed them, and then, with every mass set to 25 u, melted the middle of the stack at 5000 K, held it at 3200 K for 4.5 ps, cooled it to 1400 K in 9 ps and then to 100 K, and relaxed it. r²SCAN in VASP at 420 eV (PAW, Γ point, dipole correction) then relaxed it for up to 12 steps, towards 0.12 eV/Å. Atoms tagged 0 stayed where the potentials put them, and those tagged 2 moved as one body. A threshold shift is the vacuum step of a blank, which is the same stack with a layer of HfO₂, less this stack's. The learned potential is poor for open 4f shells, so it melted Lu in place of Yb, and only the DFT relaxation tells the two apart. There Yb is trivalent, with its 4f electrons held in the core, so their levels are left out of the gap. Our DFT code has no PAW file of Eu, Gd or Yb with 4f in the core, so VASP calculated these cells. The undoped ones are our DFT code's.", "check_against_measurements": "This method missed its check: for six elements, differences between mean shifts were 0.32 V off, where 0.25 was allowed and predicting no change gives 0.44. That supports a large change's direction, and not its size. The other quantities are unchecked. Measured with Ti alone, in other stacks: about +0.25 V for 1 nm of its oxide (Maeng et al., Applied Physics Letters 96, 082905, 2010). No measured shift was compared for Yb.", "limits": "There is no silicon channel, gate metal or fixed charge, and the layer was put at the interface by hand. The potentials have no explicit long-range electrostatics. PET-MAD's energies favour large dipoles more than r²SCAN's do, so it probably exaggerates differences between layers. The slab's free faces can set its gap. The melt's height is fixed by an assumed volume for each oxide, which the added thickness mostly repeats.", "note": "This is one small glass. Its step scatters from glass to glass by 0.6 to 1.2 V, depending on the layer, so only the mean of many is a prediction. A state's shares are of its weight inside VASP's PAW spheres, and another division would give other shares.", "zero_of_the_shifts": "The blank only adds HfO₂ to HfO₂, which should shift nothing, yet its vacuum step lies 0.26 ± 0.05 V from that of the stack with no layer, for an unknown cause. So the zero of these shifts is unsure by about that much, and those from the blank were mostly more negative than the measured ones. This layer's mean shift is negative from the blank and positive from the stack with no layer, so the calculation doesn't show which way it moves a threshold.", "threshold_shift_of_all_cells_V": {"mean": -0.137, "standard_error": 0.068, "cells": 126, "mean_from_the_stack_with_no_layer": 0.123}, "r2SCAN": {"vacuum_step_hafnia_less_silica_eV": 0.035, "slab_gap_eV": 2.594, "highest_filled_state_shares": {"O": 0.89, "Si": 0.0, "Hf": 0.09, "Yb": 0.01, "Ti": 0.0}, "lowest_empty_state_shares": {"O": 0.11, "Si": 0.0, "Hf": 0.01, "Yb": 0.04, "Ti": 0.84}, "threshold_shift_V": -1.715, "largest_force_left_eV_per_angstrom": 0.101, "dopants": {"Ti": {"effective_coordination_number": 4.41, "oxygen_bond_angstrom": 1.905, "share_of_its_oxygens_on_Si": 0.56, "share_of_its_oxygens_on_Hf": 0.11}, "Yb": {"effective_coordination_number": 4.51, "oxygen_bond_angstrom": 2.144, "share_of_its_oxygens_on_Si": 0.58, "share_of_its_oxygens_on_Hf": 0.38}}, "Si_O_Si_bridges": 39, "oxygens_on_one_Si": 18, "O_O_bonds": 0}, "structure_from_the_learned_potentials": {"cell_angstrom": [10.5, 10.5, 29.0], "elements": "O O Si O O Si O Si Si O O O Si O O O O O O O O O O Si O O O O O Si Si O Si Si O O O O Si O O O O Si Si O Si Si Si O O Si Si O Si O O O Si O O O Si O Si O O Si O O O Si O O Hf O O O Hf O Hf O O O O O O Hf O O Hf O O O O O Hf O Hf O Hf O Hf O Hf Hf O Hf Hf Hf O Hf O O Hf O O Hf O Hf O Hf O O O O O O O O Hf Hf O Hf O O O O Hf O Hf O O O O O Yb O Yb Yb Yb O Yb O Ti O Ti Yb O O O O O O O", "tags": "101110010000011110111100011001100101111000100010100000101101001000011010121221211211122112111121122211222212222121212122112212211112111222211212111111111111111111111", "positions_angstrom": [[5.327, 9.634, 14.856], [4.267, 9.809, 8.69], [2.464, 2.833, 10.438], [1.228, 2.659, 11.466], [3.717, 6.835, 10.483], [1.011, 0.326, 6.642], [6.202, 9.382, 6.769], [8.188, 0.352, 12.055], [4.406, 6.244, 7.111], [1.91, 1.123, 5.541], [3.037, 5.492, 7.502], [6.726, 3.792, 5.082], [10.164, 8.204, 6.53], [1.055, 6.463, 10.014], [9.72, 0.564, 12.27], [2.24, 10.355, 13.011], [8.921, 4.127, 10.88], [7.624, 4.59, 7.5], [2.377, 9.545, 10.435], [7.35, 0.222, 13.444], [2.16, 5.308, 12.089], [2.969, 1.437, 9.765], [8.337, 10.475, 7.76], [10.288, 6.881, 9.071], [7.386, 8.302, 8.808], [1.946, 3.86, 9.262], [7.911, 9.549, 11.098], [5.408, 3.419, 7.363], [9.9, 5.67, 8.065], [2.706, 9.247, 12.008], [6.06, 5.687, 16.98], [10.489, 1.35, 7.348], [3.357, 1.663, 6.068], [2.23, 6.629, 11.142], [8.288, 2.269, 6.428], [10.194, 5.772, 13.778], [1.902, 7.826, 12.189], [6.421, 7.397, 11.009], [7.744, 8.116, 10.353], [9.252, 4.658, 5.578], [2.946, 2.609, 7.349], [0.332, 9.541, 5.917], [7.885, 8.192, 19.371], [2.288, 4.052, 7.677], [7.985, 3.82, 6.11], [8.599, 2.178, 9.064], [8.031, 2.991, 10.29], [4.647, 9.438, 7.149], [2.847, 10.432, 9.19], [0.233, 6.815, 5.895], [1.908, 10.267, 7.867], [6.268, 4.406, 8.353], [8.918, 1.454, 7.666], [4.84, 5.424, 5.745], [9.445, 4.523, 14.484], [10.433, 8.205, 8.144], [4.312, 8.725, 12.186], [6.549, 3.686, 9.816], [7.622, 9.087, 7.423], [9.116, 7.201, 10.232], [4.16, 0.255, 6.296], [5.475, 5.844, 8.32], [5.806, 0.406, 13.978], [4.175, 7.852, 6.902], [10.364, 5.351, 6.533], [8.543, 8.26, 6.37], [1.026, 4.237, 6.676], [4.892, 7.292, 11.548], [4.376, 1.698, 17.674], [4.233, 2.712, 5.152], [7.512, 1.806, 11.351], [5.255, 3.833, 5.767], [4.214, 9.406, 18.713], [6.649, 0.744, 23.858], [4.586, 2.516, 19.562], [6.652, 4.243, 23.868], [1.397, 0.742, 23.859], [0.41, 0.424, 20.191], [2.693, 9.484, 23.49], [0.736, 8.297, 15.524], [6.42, 6.016, 19.77], [9.419, 2.492, 22.099], [4.981, 0.912, 12.707], [9.688, 10.178, 17.519], [5.367, 4.43, 20.302], [9.09, 7.744, 23.911], [6.697, 5.99, 21.906], [10.082, 2.562, 16.613], [7.837, 4.412, 14.551], [6.694, 9.493, 21.901], [1.229, 6.134, 19.804], [8.089, 0.24, 19.805], [0.016, 7.669, 20.19], [2.833, 1.196, 19.856], [6.698, 2.5, 21.904], [6.477, 10.372, 17.746], [9.525, 9.409, 19.341], [1.445, 5.988, 21.906], [2.696, 2.487, 23.492], [6.649, 7.745, 23.86], [6.337, 9.526, 19.687], [10.162, 4.508, 15.978], [7.945, 9.49, 23.485], [4.165, 9.486, 22.099], [0.031, 0.741, 22.385], [7.946, 2.49, 23.489], [6.083, 6.685, 15.752], [7.946, 5.99, 23.492], [2.694, 5.985, 23.494], [0.031, 7.74, 22.386], [3.839, 7.738, 23.916], [4.621, 10.285, 16.841], [3.844, 4.236, 23.918], [1.429, 2.642, 17.47], [5.28, 7.738, 22.389], [5.469, 7.702, 20.277], [4.168, 5.988, 22.106], [7.733, 1.507, 18.24], [1.397, 7.737, 23.862], [0.034, 4.241, 22.389], [0.327, 4.343, 20.213], [0.946, 9.941, 16.46], [9.09, 0.738, 23.91], [9.417, 9.492, 22.093], [2.701, 7.571, 20.042], [3.838, 0.732, 23.912], [1.448, 2.497, 21.905], [5.28, 3.764, 13.683], [6.478, 2.735, 18.837], [5.355, 0.732, 20.341], [3.438, 7.519, 18.172], [5.285, 4.24, 22.393], [1.765, 6.328, 17.807], [1.236, 2.564, 19.59], [2.595, 3.283, 14.198], [4.17, 2.49, 22.105], [1.444, 9.488, 21.902], [9.093, 4.239, 23.912], [5.279, 0.738, 22.386], [2.866, 3.71, 19.461], [2.333, 9.814, 20.017], [1.401, 4.24, 23.867], [8.002, 2.395, 16.297], [9.418, 5.99, 22.102], [10.018, 3.249, 13.629], [2.799, 0.419, 16.061], [3.099, 2.482, 16.233], [0.285, 1.124, 15.388], [4.632, 7.568, 14.618], [5.478, 2.694, 11.902], [0.822, 1.394, 13.266], [5.685, 1.566, 15.166], [0.139, 4.472, 11.971], [3.683, 8.363, 16.389], [3.515, 4.632, 13.46], [4.927, 6.17, 18.118], [6.564, 3.26, 15.262], [1.114, 6.315, 15.589], [7.299, 5.575, 18.011], [3.078, 5.884, 14.768], [5.573, 4.186, 16.434], [1.564, 9.26, 18.288], [4.806, 6.279, 12.795], [3.724, 3.453, 11.243], [9.612, 2.368, 18.512]]}, "structure_after_r2SCAN": {"cell_angstrom": [10.5, 10.5, 29.0], "elements": "O O Si O O Si O Si Si O O O Si O O O O O O O O O O Si O O O O O Si Si O Si Si O O O O Si O O O O Si Si O Si Si Si O O Si Si O Si O O O Si O O O Si O Si O O Si O O O Si O O Hf O O O Hf O Hf O O O O O O Hf O O Hf O O O O O Hf O Hf O Hf O Hf O Hf Hf O Hf Hf Hf O Hf O O Hf O O Hf O Hf O Hf O O O O O O O O Hf Hf O Hf O O O O Hf O Hf O O O O O Yb O Yb Yb Yb O Yb O Ti O Ti Yb O O O O O O O", "tags": "101110010000011110111100011001100101111000100010100000101101001000011010121221211211122112111121122211222212222121212122112212211112111222211212111111111111111111111", "positions_angstrom": [[5.295, 9.488, 14.748], [4.267, 9.809, 8.69], [2.422, 2.802, 10.427], [1.163, 2.614, 11.412], [3.706, 6.777, 10.417], [1.011, 0.326, 6.642], [6.202, 9.382, 6.769], [8.188, 0.317, 12.053], [4.406, 6.244, 7.111], [1.91, 1.123, 5.541], [3.037, 5.492, 7.502], [6.726, 3.792, 5.082], [10.164, 8.204, 6.53], [1.066, 6.456, 9.965], [9.722, 0.54, 12.242], [2.24, 10.333, 12.94], [8.883, 4.118, 10.88], [7.624, 4.59, 7.5], [2.36, 9.487, 10.399], [7.34, 0.196, 13.437], [2.118, 5.25, 12.017], [2.954, 1.415, 9.754], [8.337, 10.475, 7.76], [10.288, 6.881, 9.071], [7.386, 8.302, 8.808], [1.94, 3.847, 9.251], [7.895, 9.517, 11.101], [5.408, 3.419, 7.363], [9.9, 5.67, 8.065], [2.708, 9.193, 11.974], [6.072, 5.56, 16.871], [10.489, 1.35, 7.348], [3.357, 1.663, 6.068], [2.23, 6.579, 11.102], [8.288, 2.269, 6.428], [10.104, 5.697, 13.706], [1.906, 7.772, 12.153], [6.419, 7.348, 10.977], [7.738, 8.089, 10.354], [9.252, 4.658, 5.578], [2.946, 2.609, 7.349], [0.332, 9.541, 5.917], [7.758, 7.993, 19.285], [2.288, 4.052, 7.677], [7.985, 3.82, 6.11], [8.599, 2.178, 9.064], [8.013, 2.965, 10.297], [4.647, 9.438, 7.149], [2.837, 10.409, 9.193], [0.233, 6.815, 5.895], [1.908, 10.267, 7.867], [6.268, 4.406, 8.353], [8.918, 1.454, 7.666], [4.84, 5.424, 5.745], [9.345, 4.455, 14.423], [10.433, 8.205, 8.144], [4.303, 8.647, 12.124], [6.534, 3.656, 9.8], [7.622, 9.087, 7.423], [9.115, 7.186, 10.22], [4.16, 0.255, 6.296], [5.475, 5.844, 8.32], [5.764, 0.282, 13.906], [4.175, 7.852, 6.902], [10.364, 5.351, 6.533], [8.543, 8.26, 6.37], [1.026, 4.237, 6.676], [4.884, 7.216, 11.491], [4.283, 1.543, 17.555], [4.233, 2.712, 5.152], [7.507, 1.766, 11.336], [5.255, 3.833, 5.767], [4.165, 9.271, 18.591], [6.558, 0.59, 23.686], [4.558, 2.363, 19.426], [6.561, 4.089, 23.696], [1.307, 0.588, 23.686], [0.327, 0.22, 20.013], [2.602, 9.33, 23.317], [0.729, 8.153, 15.392], [6.378, 5.898, 19.637], [9.328, 2.338, 21.927], [4.986, 0.776, 12.594], [9.605, 9.872, 17.419], [5.334, 4.278, 20.13], [9.0, 7.59, 23.738], [6.606, 5.836, 21.734], [10.051, 2.491, 16.483], [7.742, 4.284, 14.408], [6.603, 9.34, 21.729], [1.17, 5.984, 19.661], [7.986, 0.058, 19.651], [-0.065, 7.5, 20.031], [2.753, 1.048, 19.711], [6.607, 2.346, 21.732], [6.401, 10.207, 17.592], [9.403, 9.206, 19.256], [1.355, 5.834, 21.734], [2.605, 2.334, 23.32], [6.559, 7.591, 23.687], [6.228, 9.369, 19.546], [10.034, 4.466, 15.925], [7.854, 9.336, 23.312], [4.075, 9.332, 21.927], [-0.059, 0.588, 22.212], [7.855, 2.336, 23.316], [6.127, 6.549, 15.634], [7.855, 5.836, 23.319], [2.604, 5.831, 23.322], [-0.06, 7.586, 22.213], [3.748, 7.584, 23.744], [4.539, 10.14, 16.735], [3.753, 4.082, 23.746], [1.385, 2.614, 17.313], [5.189, 7.584, 22.216], [5.347, 7.544, 20.126], [4.077, 5.834, 21.933], [7.691, 1.295, 18.074], [1.306, 7.583, 23.689], [-0.056, 4.087, 22.217], [0.266, 4.191, 20.043], [0.858, 9.774, 16.364], [8.999, 0.584, 23.738], [9.326, 9.338, 21.921], [2.608, 7.434, 19.917], [3.747, 0.578, 23.74], [1.357, 2.344, 21.733], [5.182, 3.63, 13.618], [6.429, 2.512, 18.654], [5.271, 0.57, 20.187], [3.406, 7.393, 18.08], [5.194, 4.086, 22.22], [1.751, 6.192, 17.675], [1.209, 2.431, 19.444], [2.469, 3.139, 14.056], [4.08, 2.336, 21.933], [1.353, 9.335, 21.73], [9.003, 4.085, 23.74], [5.189, 0.584, 22.214], [2.824, 3.559, 19.326], [2.245, 9.675, 19.872], [1.31, 4.086, 23.695], [7.965, 2.249, 16.159], [9.327, 5.837, 21.93], [9.989, 3.176, 13.614], [2.715, 0.262, 15.962], [3.049, 2.32, 16.09], [0.224, 1.002, 15.333], [4.633, 7.416, 14.554], [5.441, 2.586, 11.837], [0.832, 1.37, 13.253], [5.567, 1.43, 15.09], [0.11, 4.436, 11.963], [3.691, 8.2, 16.291], [3.473, 4.496, 13.369], [4.928, 6.076, 17.969], [6.53, 3.096, 15.198], [1.074, 6.179, 15.522], [7.3, 5.412, 17.905], [3.052, 5.738, 14.687], [5.552, 4.062, 16.349], [1.598, 9.085, 18.107], [4.787, 6.165, 12.703], [3.681, 3.406, 11.246], [9.587, 2.134, 18.33]]}, "run_times": ["melt and quench of 2 cells with the learned potential PET-MAD, 64 runs (165 atoms): 2,220 to 6,643 s each on 4 vCPUs (AMD EPYC, Intel Xeon).", "r²SCAN relaxation in VASP, 127 runs (165 atoms): 1,233 to 15,288 s each on 16 vCPUs (AMD EPYC, Intel Xeon).", "HSE06 single point in VASP, 4 runs (165 atoms): 1,239 to 1,842 s each on 16 vCPUs (AMD EPYC, Intel Xeon)."]}